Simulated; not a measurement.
{"formula": "EuMnSbF", "space_group": "P4/nmm", "property": "phonon spectrum", "method": {"name": "harmonic phonons by finite displacements in r²SCAN", "program": "The DFT code for the forces and phonopy 4.13 for the interpolation, with our own scripts for the force constants and sums", "known_error": "In our tests of r²SCAN on magnetic insulators, mostly with a U, the highest optical frequency at Γ, without any longitudinal shift, was typically 1% from the measured one and at worst 35% (17 crystals), and the entropy, which lacks the spins' part, up to 22% too low (4)."}, "notes": ["The force constants are from frozen waves at 8 distinct wavevectors, on a superlattice that is at least 8 Å across.", "Its magnetic state has less symmetry than its space group, as has any distortion that comes with it, which can split modes, and where it makes two kinds of one named point, the softer is listed.", "On a superlattice under 10 Å across the displacements may be off by 5% or more, since it has few of the long waves on which they rest.", "The sums over the modes are given whether or not the crystal survives to each temperature, and leave out anharmonicity, thermal expansion and the spins' part.", "An instability between the calculated wavevectors could be missed, as could a weak one to a uniform strain.", "The Debye temperature is that of a Debye spectrum with the same mean frequency, and can lie far from the usual one, which rests on the sound waves.", "The dispersion's lines are in the reciprocal axes of the conventional cell, and run from Γ up to the wave that doubles the primitive cell. A point with * is interpolated, which is least sure for the lowest branches, and can make a real mode imaginary. On a superlattice under 10 Å across, a low mode with * can be off by half or more, as one was in our test of HfVGe. The moments make some equivalent directions unlike. Each line is only one of those, and its indices don't say which. Without the LO–TO splitting, its longitudinal modes may be too low at ζ = 0, and any interpolated point is less sure.", "The values leave out spin–orbit coupling.", "The remaining notes are on the crystal's structure and ground state.", "r²SCAN can make the volume of a compound of divalent Eu 5% too small.", "r²SCAN puts europium's filled 4f states too high, so the real gap may be much wider than r²SCAN's.", "With spin–orbit coupling a gap in r²SCAN is usually too narrow, so it needn't be nearer the real one than the gap without.", "r²SCAN can choose the wrong magnetic order, or give one to a crystal that really has none."], "caution": "Some of these results are doubtful; see the notes after them.", "values": {"has_imaginary_modes": false, "highest_frequency_cm-1": 269, "optical_frequencies_at_gamma_cm-1": [69, 72, 72, 72, 73, 96, 100, 108, 141, 164, 181, 185, 192, 196, 204, 207, 214, 224, 250, 254, 256], "frequencies_at_zone_boundary_cm-1": {"Z": [37, 38, 42, 43, 50, 53, 88, 90, 91, 95, 116, 136, 164, 181, 185, 192, 196, 204, 207, 223, 224, 254, 256, 257], "X": [51, 51, 72, 72, 78, 78, 80, 80, 111, 111, 126, 126, 174, 174, 188, 188, 203, 203, 229, 229, 230, 230, 242, 242], "R": [59, 59, 68, 68, 73, 73, 77, 77, 118, 118, 124, 124, 174, 174, 188, 188, 202, 202, 228, 228, 230, 230, 243, 243], "M": [72, 72, 72, 72, 84, 84, 90, 90, 117, 117, 134, 134, 150, 150, 189, 189, 194, 194, 210, 210, 223, 223, 269, 269], "A": [72, 72, 76, 76, 80, 80, 90, 90, 123, 123, 129, 129, 150, 150, 190, 190, 194, 194, 210, 210, 223, 223, 269, 269]}, "dispersion_cm-1": {"(ζ, 0, 0)": {"ζ = 0": [0, 0, 0, 69, 72, 72, 72, 73, 96, 100, 108, 141, 164, 181, 185, 192, 196, 204, 207, 214, 224, 250, 255, 256], "ζ = 1/8*": [20, 21, 36, 63, 70, 70, 74, 87, 94, 103, 110, 138, 163, 181, 189, 191, 195, 207, 209, 213, 224, 248, 254, 254], "ζ = 1/4*": [39, 41, 59, 65, 67, 73, 75, 89, 105, 108, 111, 134, 162, 181, 189, 192, 195, 211, 215, 215, 225, 242, 250, 251], "ζ = 3/8*": [50, 56, 59, 67, 75, 76, 81, 85, 109, 112, 120, 131, 167, 182, 185, 187, 201, 208, 222, 223, 231, 235, 242, 246], "ζ = 1/2": [53, 53, 70, 70, 76, 76, 81, 81, 112, 112, 128, 128, 176, 176, 184, 184, 205, 205, 228, 228, 233, 233, 239, 239]}, "(ζ, ζ, 0)": {"ζ = 0": [0, 0, 0, 69, 72, 72, 72, 73, 96, 100, 108, 141, 164, 181, 185, 192, 196, 204, 207, 214, 224, 250, 255, 256], "ζ = 1/8*": [29, 30, 49, 59, 68, 72, 82, 89, 95, 103, 110, 136, 160, 185, 189, 189, 196, 204, 212, 216, 224, 246, 248, 258], "ζ = 1/4*": [46, 54, 62, 68, 76, 86, 90, 99, 100, 109, 113, 131, 153, 177, 190, 196, 198, 201, 208, 224, 228, 236, 240, 263], "ζ = 3/8*": [58, 68, 70, 72, 81, 86, 91, 97, 112, 119, 125, 129, 150, 161, 190, 192, 196, 204, 207, 208, 223, 227, 261, 267], "ζ = 1/2": [72, 72, 72, 72, 84, 84, 90, 90, 117, 117, 134, 134, 150, 150, 189, 189, 194, 194, 210, 210, 223, 223, 269, 269]}, "(0, 0, ζ)": {"ζ = 0": [0, 0, 0, 69, 72, 72, 72, 73, 96, 100, 108, 141, 164, 181, 185, 192, 196, 204, 207, 214, 224, 250, 255, 256], "ζ = 1/8*": [10, 10, 14, 64, 65, 71, 77, 78, 95, 100, 109, 140, 164, 181, 185, 192, 196, 204, 207, 215, 224, 251, 255, 256], "ζ = 1/4*": [21, 21, 28, 57, 58, 67, 82, 83, 94, 99, 111, 138, 164, 181, 185, 192, 196, 204, 207, 219, 223, 254, 254, 256], "ζ = 3/8*": [30, 30, 40, 49, 49, 60, 86, 88, 92, 96, 115, 136, 164, 181, 185, 192, 196, 204, 207, 222, 223, 254, 256, 256], "ζ = 1/2": [37, 38, 42, 43, 50, 53, 88, 90, 91, 95, 116, 136, 164, 181, 185, 192, 196, 204, 207, 223, 224, 254, 256, 257]}}, "density_of_states": {"bin_width_cm-1": 20, "percent_of_modes": [0, 2, 7, 13, 12, 10, 6, 3, 4, 13, 11, 11, 7, 2]}, "mean_frequency_cm-1": 148, "mean_frequency_by_element_cm-1": {"Eu": 87, "Mn": 161, "Sb": 116, "F": 226}, "debye_temperature_of_the_mean_frequency_K": 283, "widest_gap_cm-1": 9, "branch_groups": [{"branches": 12, "range_cm-1": [0, 141], "kinetic_energy_percent": {"Eu": 49, "Sb": 38, "Mn": 12}}, {"branches": 12, "range_cm-1": [150, 269], "kinetic_energy_percent": {"F": 48, "Mn": 38, "Sb": 12}}], "zero_point_energy_meV_per_atom": 27.4, "vibrational_free_energy_meV_per_atom": {"50 K": 27, "100 K": 22, "200 K": -1, "298 K": -34, "600 K": -181, "1000 K": -434}, "vibrational_entropy_J_per_K_mol_atoms": {"50 K": 5.1, "100 K": 14.1, "200 K": 28.1, "298 K": 37.3, "600 K": 54.3, "1000 K": 66.9}, "isochoric_heat_capacity_J_per_K_mol_atoms": {"50 K": 9.0, "100 K": 17.1, "200 K": 22.4, "298 K": 23.7, "600 K": 24.6, "1000 K": 24.8}, "isochoric_specific_heat_at_298_K_J_per_g_K": 0.273, "mean_on_site_force_constant_N_per_m": {"Eu": 79, "Mn": 92, "Sb": 115, "F": 59}, "rms_displacement_along_one_axis_at_298_K_Å": {"Eu": 0.103, "Mn": 0.103, "Sb": 0.096, "F": 0.11}, "rms_displacement_along_one_axis_at_0_K_Å": {"Eu": 0.039, "Mn": 0.048, "Sb": 0.039, "F": 0.065}, "rms_displacement_by_axis_at_298_K_Å": {"Eu": {"c": 0.117, "perpendicular to c": 0.095}, "Mn": {"c": 0.109, "perpendicular to c": 0.099}, "Sb": {"c": 0.097, "perpendicular to c": 0.095}, "F": {"c": 0.116, "perpendicular to c": 0.108}}}, "structure": {"origin_choice": 2, "cell": {"a": 4.276, "c": 9.355}, "sites": [["Eu", "2c", 0.25, 0.25, 0.3578], ["Mn", "2a", 0.75, 0.25, 0], ["Sb", "2c", 0.25, 0.25, 0.818], ["F", "2b", 0.75, 0.25, 0.5]], "relaxed_in": "r²SCAN", "starting_structure": "a measured one from the Crystallography Open Database"}, "ground_state": {"method": "r²SCAN", "program": "dft", "energy_above_hull_meV_per_atom": 0, "magnetic_order": "antiferromagnetic", "kind_of_order_is_decided_in_this_method": false}, "notes_on_the_results": {"notes": ["With so small a gap the electrons are smeared by 0.15 eV, as a metal's are, which can put some of them across it.", "The band gap in r²SCAN is too small for Born charges, so the LO–TO splitting is left out near Γ, and the top of each band of modes may be too low. So may the highest frequency, and any gap between the bands may be too wide or not be real.", "The zone's boundary is listed only where a wave doubles the cell. The softest mode there has 75% of its kinetic energy on Eu and 14% on Sb, and moves the atoms mostly perpendicular to c.", "The forces are those of its calculated antiferromagnetic order at 0 K.", "The remaining notes are on the crystal's structure and ground state.", "The magnetic order is undecided, since the lowest states are too close to rank with confidence.", "In its magnetic order, a distortion strains the crystal by up to 0.2%, which is averaged out in the structure that is given."]}, "run_times": {"this_property": ["r²SCAN single point, 35 runs (spin-polarised): from 19 s (8 atoms, 512 k-points) to 2.3 min (16 atoms, 256 k-points) on 16 vCPUs (AMD EPYC), summing to 58 min.", "phonopy, phonon spectrum and thermal properties from given force constants (8 atoms): 2 s on 4 vCPUs (AMD EPYC).", "phonopy, phonon density of states from given force constants (8 atoms): 2 s on 4 vCPUs (AMD EPYC).", "phonopy, phonon dispersion from given force constants (8 atoms): 2 s on 4 vCPUs (AMD EPYC).", "Together these used 16 vCPU-hours."]}}